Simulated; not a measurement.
{"title": "A matched pair for the selective deposition of HfO₂: HfCp(NMe₂)₃, with no inhibitor, on Co(0001) and on SiO₂", "precursor": "HfCp(NMe₂)₃ [(cyclopentadienyl)tris(dimethylamido)hafnium]", "series": ["Selective deposition: HfCp(NMe₂)₃ [(cyclopentadienyl)tris(dimethylamido)hafnium], with no inhibitor, on two surfaces. The first is each member in turn, and the second is amorphous SiO₂ with 4.1 OH per nm²", "Selective deposition: each precursor, with no inhibitor, on two surfaces. The first is bare Co(0001), and the second is amorphous SiO₂ with 4.1 OH per nm²"], "method": "Plane-wave PAW DFT, on periodic slabs. Learned potentials quenched any glass and proposed the poses and paths, and r²SCAN+rVV10 refined the lowest, so it gives the structures, bond lengths and charges. The other functionals' energies are single points on those structures, with hybrids only where the slab has a gap. A lower pose or path may exist, and only a few sorts of first reaction were searched.", "known_errors": "Such calculations failed our test of whether they predict a measured selectivity. A kinetic rule, which we fixed beforehand, turned their energies into a call of growth on one surface, on the other, or with no selectivity. It was right for 22 of 50 published cases (44%), where always saying “no selectivity” is right for 25. Of the 25 selective cases it got 6 and had 3 backwards, and it called 9 of the other 25 selective. Where all the functionals agreed it was right for 19 of 38. On 24 further cases it got 11, as does that same guess. This tests the slabs, the energies and that rule together, and says nothing of any one energy's accuracy. The simpler comparisons of rates that are given here weren't tested themselves, and neither they nor the methods' agreement should be read as a forecast of whether or where a film grows. Each surface is one small, ideal patch, which is taken to stay as it is. A rate is that of the most reactive site that was found, however scarce, so a face with few such sites can seem as reactive as one with many. Steps, grain boundaries, dirt, later reactions, the precursor's decomposition in the gas and the growth of nuclei are left out, so a ratio of first steps' rates isn't a film's selectivity. This method's transition states missed our check against measurements: r²SCAN+rVV10 put 18 of 19, mostly of small molecules on silicon and metals, lower against the gas than experiments do, and was off by 0.38 eV on average (76% of their mean size, or 3.7 decades in a rate at 250 °C), and rev-vdW-DF2 by 0.30 eV (59%). A second check judged r²SCAN+rVV10's mean errors by pass marks that we fixed beforehand. Its measurements are mostly of small molecules, and its desorptions mostly of weakly bound ones, near 200 K. The 55 free-energy barriers to desorption from metals were 22% off, mostly too high, which passes, but is no better than guessing one value for all (rev-vdW-DF2 was 30% off, mostly too low, and misses). Without Au and Ag r²SCAN+rVV10's error is 32%, which would miss. The 31 on bare oxides and graphite were 18% off, which passes (rev-vdW-DF2 was 29% off, and misses). The 20 prefactors of desorption were 1.5 decades off, mostly too high, which only just passes, but is no better than guessing one value for all. The 16 free-energy barriers to a first reaction on metals were 26% off, mostly too low, which misses (rev-vdW-DF2 was 26% off, mostly too low, and misses). The 14 free-energy barriers to a layer's decomposition on metals were 51% off, mostly too high, which misses, and is no better than guessing one value for all (rev-vdW-DF2 was 50% off, and misses). The worst was four times too high, in a perfect layer that left its fragments no free site, and 3 more layers gave no value. The 10 chances that a precursor reacts at a collision were 4.2 decades off, too high in 8, which misses, and is no better than guessing one value for all (rev-vdW-DF2 was 4.0 decades off, too high in 8, and misses). About half of those references are our estimates from the dose that saturates a face, whereas the calculation is for its best site. The 12 chances that H₂ or CH₄ reacts at a collision with a metal were 1.6 decades off, too high in 12, which passes (rev-vdW-DF2 was 1.0 decades off, too high in 10, and passes). The 43 full layers' densities were 27% off, which misses. On metals the outcome was right for 42 of 43 molecules that react on heating, and 18 of 27 that leave whole, which misses. Another 5 of its slowest cases hadn't ended. No rate was checked for a precursor of Mo, Ru or Hf, on a native oxide, or for any precursor on a layer. The SiO₂ slab isn't in its lowest form. The values here count from the slab as it was prepared, unless they say otherwise.", "definitions": "Energies are electronic ones, in eV, with no zero-point term. A binding energy, a top and a reaction energy count from the surface and the molecule apart, and are negative where they lie lower. A reaction's top is its highest saddle, or what stands in for one, and its products may lie higher still. Its barrier is that top above the whole molecule's bound state, as it's given. No barrier was searched between that state and the gas or a path's start, so the desorption barrier is taken as the binding's size. A reaction's values are those of the site where its path was followed, and its product may lie lower at another. A table of the fastest reaction's rates takes each method's own fastest at each temperature. A star marks what is bound to the surface, and ·H a molecule or ligand that has taken up a hydrogen.", "rates": {"about": "Rates are by transition-state theory, from each named method's energies on r²SCAN+rVV10's structures, with a value for each temperature. The spread is the range of the methods' logarithms. rev-vdW-DF2 and optB88-vdW are close kin, so their agreement shows little. Gases are ideal, with their translation, rigid rotation, symmetry number and spin. Calculated vibrations are r²SCAN+rVV10's harmonic ones, of the whole molecule and of the surface's light atoms that it engages. A small imaginary one counts as real, and any under 50 cm⁻¹ is raised to that. Estimated vibrations come from a rule of ours, which turns a gas's rigid motions into soft vibrations and is fitted to calculated ones, so their prefactors are only typical ones. On 919 calculated states, most of them outside that fit, it misses the free energy's thermal part by 12% on average (about 13-fold in a rate at 280 °C), and by far more with bulky ligands, so it's shifted to match a like calculated state where there is one. Every site is taken to cover 0.2 nm², to match the calculated one, to ignore its neighbours and to trap each molecule that strikes it while it's empty. Desorption follows from that by detailed balance. “At once” marks a constant over kT/h, about 10¹³ s⁻¹, where this theory fails and no spread is given. A reaction's rate is how fast an unreacted site is converted for good, if that were its only reaction. A product can fall back until its by-product leaves, or until a further step uses it up, which is assumed to take a second. Only the time that a site spends unreacted is counted, so a rate can exceed that step's. An H atom that splits off an arriving molecule on a metal is assumed not to return. The rate includes the wait for a molecule, so it can't exceed the collisions, and methods that all reach that limit may still differ on the barrier. Tunnelling, other conformers and a weakly bound molecule's free gliding are left out, so the spread isn't the whole error. These are single steps on an ideal face, and not rates of growth.", "celsius": [150, 250, 350], "pressures_Pa": {"precursor": 10}}, "surfaces": {"Co(0001)": {"is": "bare Co(0001)", "work_function_eV": {"r²SCAN+rVV10": 5.11}}, "SiO₂": {"is": "amorphous SiO₂ with 4.1 OH per nm²", "note": "This is one patch of 1.5 nm² of one glass, whose sites differ from each other and from other patches'. It has strained small rings, and hollows about 5 Å deep.", "slab's_band_edges_from_the_vacuum_eV": {"r²SCAN+rVV10": {"highest_filled": -8.15, "lowest_empty": -1.93}, "HSE06-D3(BJ)": {"highest_filled": -9.09, "lowest_empty": -1.75}}}}, "precursor_on_the_clean_surfaces": {"Co(0001)": {"cell": "0.84 nm², 64 atoms before the gas, 3×3 k-points and 510 eV", "doubts": ["Some of these results are doubtful; see the notes after them."], "whole_molecule": {"held_by": "3 bonds between its Hf and the face's Co and 3 bonds between its N and the face's Co", "shortest_distances_Å": {"its Hf to the face's Co": 2.93, "its N to the face's Co": 2.15}, "its_most_stretched_bond": "Hf–N, by 5%", "bader_charge_of_the_bound_molecule_e": -0.17, "binding_energy_eV": {"r²SCAN+rVV10": -2.06, "rev-vdW-DF2": -1.52, "optB88-vdW": -1.64, "spread": "0.54 eV (26%)"}, "vibrations": "calculated", "desorption": {"log10_prefactor_per_second_at_250_C": 22.6, "log10_rate_constant_per_second": {"r²SCAN+rVV10": [-1.2, 3.3, 6.4], "rev-vdW-DF2": [5.2, 8.5, 10.8], "optB88-vdW": [3.7, 7.3, 9.8], "spread": [6.4, 5.2, 4.4]}}}, "fastest_reaction_by_r²SCAN+rVV10_at_250_C": {"equation": "HfCp(NMe₂)₃ → C₁₁H₂₂HfN₃* + H*, by C–H scission", "doubts": ["Some of these results are doubtful; see the notes after them."], "sort": "scission of one of its C–H bonds", "lengths_at_its_top_Å": {"C–H, parting": 1.58}, "bader_charge_of_the_gas's_atoms_at_its_end_e": -0.82, "vibrations": "calculated", "log10_prefactor_per_second_at_250_C": 17.3, "notes_on_the_results": {"doubts": ["By r²SCAN+rVV10 at 250 °C its H could return within a second, so its rate holds only if that H is carried off.", "On its path the molecule comes near its periodic image, so the values include that contact."]}}, "log10_rate_of_the_fastest_reaction_per_site_per_second": {"r²SCAN+rVV10": [4.1, 4.1, 4.0], "rev-vdW-DF2": [4.1, 4.1, 4.0], "optB88-vdW": [4.1, 4.1, 4.0], "spread": [0.0, 0.0, 0.0]}, "other_reactions": [{"equation": "HfCp(NMe₂)₃ → Hf(NMe₂)₃* + C₅H₅*", "doubts": ["Some of these results are doubtful; see the notes after them."], "notes_on_the_results": {"doubts": ["Its top is a constrained structure, and no saddle.", "On its path the molecule comes near its periodic image, so the values include that contact.", "Its reaction energy is that of a lower form of the product, to which no way was calculated."]}}], "notes_on_the_results": {"doubts": ["The bound molecule comes within 2.1 Å of its periodic image, so its energy includes that contact."]}}, "SiO₂": {"cell": "1.45 nm², 101 atoms before the gas, 1×1 k-points and 540 eV", "doubts": ["Some of these results are doubtful; see the notes after them."], "whole_molecule": {"held_by": "1 hydrogen bond between its N and the face's H", "shortest_distances_Å": {"its N to the face's H": 1.6}, "its_most_stretched_bond": "Hf–N, by 5%", "bader_charge_of_the_bound_molecule_e": 0.15, "binding_energy_eV": {"r²SCAN+rVV10": -1.3, "rev-vdW-DF2": -1.15, "optB88-vdW": -1.51, "HSE06-D3(BJ)": -1.37, "ωB97M-V": -1.32, "spread": "0.36 eV (28%)"}, "vibrations": "calculated", "desorption": {"log10_prefactor_per_second_at_250_C": 20.6, "log10_rate_constant_per_second": {"r²SCAN+rVV10": [6.2, 9.0, 10.9], "rev-vdW-DF2": [8.0, 10.4, 12.0], "optB88-vdW": [3.7, 6.9, 9.1], "HSE06-D3(BJ)": [5.4, 8.3, 10.3], "ωB97M-V": [6.0, 8.8, 10.7], "spread": [4.3, 3.5, 2.9]}}}, "fastest_reaction_by_r²SCAN+rVV10_at_250_C": {"equation": "O–H* + HfCp(NMe₂)₃ → O–Hf(C₅H₅)(NMe₂)₂* + HNMe₂", "sort": "exchange of its NMe₂ with the face's O–H", "lengths_at_its_top_Å": {"O–H, parting": 1.85, "H–N, forming": 1.02, "Hf–O, forming": 2.92}, "reaction_energy_with_the_by_product_in_the_gas_eV": {"r²SCAN+rVV10": -1.74, "rev-vdW-DF2": -1.66, "optB88-vdW": -1.95, "HSE06-D3(BJ)": -1.9, "ωB97M-V": -1.85, "spread": "0.29 eV (17%)"}, "desorption_barrier_of_the_by_product_eV": {"r²SCAN+rVV10": 0.58, "rev-vdW-DF2": 0.46, "optB88-vdW": 0.57, "HSE06-D3(BJ)": 0.44, "ωB97M-V": 0.62, "spread": "0.18 eV (31%)"}, "vibrations": "calculated"}, "log10_rate_of_the_fastest_reaction_per_site_per_second": {"r²SCAN+rVV10": [4.1, 4.1, 4.0], "rev-vdW-DF2": [4.1, 4.1, 4.0], "optB88-vdW": [4.1, 4.1, 4.0], "HSE06-D3(BJ)": [4.1, 4.1, 4.0], "ωB97M-V": [4.1, 4.1, 4.0], "spread": [0.0, 0.0, 0.0]}, "other_reactions": [{"equation": "O–H* + HfCp(NMe₂)₃ → O–Hf(NMe₂)₃* + CpH", "doubts": ["Some of these results are doubtful; see the notes after them."], "r²SCAN+rVV10": {"reaction_energy_with_the_by_product_in_the_gas_eV": -0.67}, "notes_on_the_results": {"doubts": ["Another proposed path, which might be lower, came to nothing in DFT."]}}], "notes_on_the_results": {"doubts": ["One of its paths starts from a minimum at about -1.8 eV in r²SCAN+rVV10, which lies below the bound molecule but wasn't counted as whole. A molecule that settles there is held more firmly, and may face higher barriers, than is given."]}}}, "comparison": {"about": "These are calculated steps on ideal slabs, and no forecast of whether or where a film grows, even where the methods agree. A rule that we built on such steps called 22 of 50 published cases of selective deposition rightly (44%), where always saying “no selectivity” gets 25. What follows comes from the same states as the rates above. The precursor's uptake is how often an empty site gains it for at least a second. Where the bound molecule stays that long, every collision is assumed to count, less any that a calculated saddle before that state turns back. Otherwise it's the collisions times the chance of its likeliest reaction that leaves its central atom there. It has a range where a product can fall back or carry that atom off, or where the whole molecule, if it ignored its neighbours, would fill most sites but leaves within a second, as the further step that uses that state up takes a second or no time. Where r²SCAN+rVV10 has a by-product leave within that second, its calculated exit is the further step, and gives no range.", "log10_of_the_precursor's_uptake_on_Co(0001)_over_that_on_SiO₂": {"r²SCAN+rVV10": [0.0, 0.0, 0.0], "rev-vdW-DF2": [0.0, 0.0, 0.0], "optB88-vdW": [0.0, 0.0, 0.0], "spread": [0.0, 0.0, 0.0]}, "at_250_C": "By r²SCAN+rVV10, on Co(0001) the precursor is taken up by reacting (HfCp(NMe₂)₃ → C₁₁H₂₂HfN₃* + H*, by C–H scission), at about 10^4 s⁻¹. On Co(0001) that holds only if the H that it loses doesn't return. On SiO₂ the precursor is taken up by reacting (O–H* + HfCp(NMe₂)₃ → O–Hf(C₅H₅)(NMe₂)₂* + HNMe₂), at about 10^4 s⁻¹. Its calculated uptake is within tenfold on the two by all 3 methods. It's over 1 s⁻¹ on both by all 3 methods."}, "run_times": {"about": "Measured hours of all the calculations that this pair draws on, most of which other records share. A card is a GPU.", "programs": ["dft", "dft", "PET-MAD-S 1.6.0", "PET-OMat-S 1.0.0", "dft-python", "simple-dftd3 1.7"], "r²SCAN+rVV10": {"core_hours": 1109.44, "card_hours": 0.39}, "rev-vdW-DF2": {"core_hours": 16.78}, "optB88-vdW": {"core_hours": 16.57}, "HSE06-D3(BJ)": {"core_hours": 2.48, "card_hours": 0.08}, "ωB97M-V": {"core_hours": 16.42, "card_hours": 0.17}, "searches, and other runs": {"core_hours": 162.08, "card_hours": 0.08}}}